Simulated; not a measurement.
{"formula": "CaTi3(BO3)4", "space_group": "C2", "property": "magnetic ordering temperature, exchange couplings and magnons", "method": {"name": "r²SCAN+U (U = 1.4 eV on Ti) fit to collinear orders' energies, with a classical Monte Carlo", "program": "The DFT code and UppASD 6.0.2", "known_error": "On oxides and fluorides with a U it was mostly too low, and came within a quarter of the measured ordering temperature for 7 of 9 in our first test but only 1 of 11 in a second, where it gave 0.1 to 2 times the measured one, and it was far too high for a ferromagnetic iodide."}, "notes": ["These values belong to the calculated collinear order, which may well not be the real one, and another order would have others.", "The couplings are from the energies of collinear orders, with the relaxed crystal held. 17 runs were made, in cells of up to 80 atoms. The k-meshes have 24 to 45 points.", "The Curie–Weiss temperature is much rougher than an ordering temperature, and can have the wrong sign where couplings compete.", "A coupling's neighbours are the number of such pairs that an atom of its first site has, on average.", "With the same couplings, quantum spins S would have mean-field and Curie–Weiss temperatures (S + 1)/S times as large as these classical ones.", "With a U the couplings and magnons may still be too strong. Classical spins order too low, which can hide that in the temperature.", "An element's sites are numbered as they come in the structure.", "The remaining notes are on the crystal's structure and ground state.", "r²SCAN+U can choose the wrong magnetic order, or give one to a crystal that really has none.", "A U can give moments to a compound with one d electron that really has none, as it does the metal SrVO₃, and VO₂, whose ions really pair.", "With a U, an order of the d orbitals can distort a crystal far more than it really does."], "caution": "Some of these results are doubtful; see the notes after them.", "structure": {"cell": {"a": 7.598, "b": 9.569, "c": 6.117, "beta": 112.7}, "sites": [["Ca", "2a", 0, 0, 0], ["Ti", "2a", 0, 0.4435, 0], ["Ti", "4c", 0.2248, 0.7671, 0.5489], ["B", "2b", 0, 0.0457, 0.5], ["B", "2b", 0, 0.4917, 0.5], ["B", "4c", 0.2197, 0.72, 0.0553], ["O", "2b", 0, 0.6331, 0.5], ["O", "2b", 0, 0.9013, 0.5], ["O", "4c", 0.0592, 0.4198, 0.3442], ["O", "4c", 0.0865, 0.1126, 0.3708], ["O", "4c", 0.1702, 0.7973, 0.2076], ["O", "4c", 0.193, 0.5763, 0.0296], ["O", "4c", 0.1973, 0.2854, 0.0829]], "relaxed_in": "r²SCAN+U (U = 1.4 eV on Ti)", "starting_structure": "a calculated one from the Alexandria database"}, "values": {"neel_temperature_K": null, "mean_field_temperature_K": null, "curie_weiss_temperature_K": -2.7, "model_keeps_the_order": null, "magnon_bandwidth_meV": null, "mean_spins_with_what_they_induce_μB": {"Ti2": 1.0}, "chief_couplings": [{"pair": "Ti2–Ti2", "distance_Å": 3.23, "neighbours": 1, "spins": "opposed", "J_meV": -1.18}, {"pair": "Ti2–Ti2", "distance_Å": 4.45, "neighbours": 1, "spins": "opposed", "J_meV": 0.09}, {"pair": "Ti2–Ti2", "distance_Å": 4.86, "neighbours": 2, "spins": "opposed", "J_meV": -0.18}, {"pair": "Ti2–Ti2", "distance_Å": 5.49, "neighbours": 1, "spins": "parallel", "J_meV": 0.27}, {"pair": "Ti2–Ti2", "distance_Å": 6.11, "neighbours": 2, "spins": "parallel", "J_meV": 0.14}, {"pair": "Ti2–Ti2", "distance_Å": 6.11, "neighbours": 2, "spins": "opposed", "J_meV": 0.1}]}, "ground_state": {"method": "r²SCAN+U", "program": "dft", "energy_above_hull_meV_per_atom": 13, "magnetic_order": "antiferromagnetic", "kind_of_order_is_decided_in_this_method": false}, "notes_on_the_results": {"notes": ["They are fitted to E = −Σ J e·e over pairs of unit vectors, so a positive J favours parallel spins. There are 7 couplings, out to 6.1 Å, which take in those of longer bonds. Of the couplings, 1 is too small to tell from none, and taken as none. The fit misses the energies by 0.06 meV per spin, where those energies span 1.8 meV per spin. So large a misfit could hide weak couplings that matter, so the results are rough.", "All of one atom's couplings add up to: Ti2 +1.80 meV. In such a sum each counts as positive where it favours this order. In the model, parallel spins lie 1.2 meV per spin above this order, with the structure held.", "Cooled in UppASD, the model ends in a spiral or canted state, 0.09 meV per spin below this order. That gain is 8.7% of the cooled state's energy. In that state the Ti2–Ti2 pairs at 4.86 Å that are opposed in this order have a mean cosine of −0.65, and the Ti2–Ti2 pairs at 6.11 Å that are opposed in this order have a mean cosine of +0.66. The gain is under twice what the fit misses its own energies by, so it doesn't show which state is really lower.", "In a classical Monte Carlo (UppASD) the cooled state orders at 3.1 K, against 7.6 K in mean field. Since that state isn't the collinear order that was calculated, neither of its temperatures is given as a value.", "The remaining notes are on the crystal's structure and ground state.", "The crystal's relaxation began in space group R32 with 20 atoms in the primitive cell, and didn't keep that symmetry.", "Against the structure on which the magnetic orders were first compared, the lowest one's relaxation shifts atoms by up to 0.10 Å."]}, "run_times": {"this_property": ["r²SCAN+U single point, 17 runs (spin-polarised): from 35 s (40 atoms, 45 k-points) to 2.8 min (80 atoms, 36 k-points) on 16 vCPUs (AMD EPYC), summing to 28 min.", "UppASD, classical Heisenberg Monte Carlo temperature scan with the model's ground state (4 spins and 18 couplings per cell, supercells of some thousands of spins): 32 s on 16 vCPUs (Intel Xeon).", "Together these used 7.6 vCPU-hours."]}}